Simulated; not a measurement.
{"formula": "Ra2SrNpO6", "space_group": "P2_1/c", "property": "effective masses", "method": {"name": "r²SCAN without spin–orbit coupling or phonons, as the bare bands' conductivity masses, averaged over each edge's carriers at 300 K", "program": "The DFT code and BoltzTraP2 26.3.1"}, "notes": ["A carrier's mass is the harmonic mean over directions.", "The distance to the next band is the least at one k-point, among the states within 0.1 eV of the edge.", "The moments are held in their order, which a real crystal may have lost at 300 K. Another order, even of nearly the same energy, can halve or double a heavy mass.", "Values are capped at 50 mₑ. A heavier mass is only rough, and the interpolation's noise can make it far too light.", "In reality an actinide's 5f bands are much changed by spin–orbit coupling and by correlation, which are left out, so the figures for any edge that is made of them are only a rough guide.", "The remaining notes are on the crystal's structure and ground state.", "Nearly all the compounds of Ra from which the hull is built are copies of like elements' compounds, so a missing competing phase is likelier than usual.", "A partly filled 5f shell has several states in r²SCAN, and a calculation can end in one that is up to 0.1 eV per atom above the lowest, with another gap and another ranking of the magnetic orders.", "The ground state's moments on neptunium are the spins alone, without the orbital moments that spin–orbit coupling brings. The real moments on neptunium, and their order, may be quite different, or they may vanish.", "r²SCAN puts the filled 5f levels of neptunium too high and the empty ones too low, so the real gap may be much wider than r²SCAN's, as it was by 1.5 to 2 eV in our tests of three dioxides.", "With spin–orbit coupling a gap in r²SCAN is usually too narrow, so it needn't be nearer the real one than the gap without.", "r²SCAN can choose the wrong magnetic order, or give one to a crystal that really has none."], "caution": "Some of these results are doubtful; see the notes after them.", "values": {"electron_mass_mₑ": 40, "electron_masses_by_direction_mₑ": {"at 12° from c": 37, "along b": 37, "at 12° from the normal to the bc plane": "over 50"}, "electron_density_of_states_mass_mₑ": 20, "effective_density_of_conduction_states_at_300_K_per_cm3": 2.2e+21, "distance_to_the_next_conduction_band_of_its_spin_eV": 0.0, "hole_mass_mₑ": "over 50", "hole_masses_by_direction_mₑ": {"along b": "over 50", "along c": "over 50", "normal to the bc plane": "over 50"}, "hole_density_of_states_mass_mₑ": 33, "effective_density_of_valence_states_at_300_K_per_cm3": 4.8e+21, "distance_to_the_next_valence_band_of_its_spin_eV": 0.0}, "structure": {"cell": {"a": 6.356, "b": 6.294, "c": 10.905, "beta": 125.26}, "sites": [["Ra", "4e", 0.2559, 0.0145, 0.7508], ["Sr", "2a", 0, 0, 0], ["Np", "2d", 0.5, 0, 0.5], ["O", "4e", 0.2046, 0.0107, 0.2729], ["O", "4e", 0.2909, 0.7114, 0.0358], ["O", "4e", 0.3312, 0.2505, 0.0386]], "relaxed_in": "r²SCAN", "starting_structure": "a guess, made by putting other elements into another crystal's structure, with its cell estimated from like compounds, by learned potentials and a fit to DFT's volumes"}, "ground_state": {"method": "r²SCAN", "program": "dft", "energy_above_hull_meV_per_atom": 0, "magnetic_order": "antiferromagnetic", "kind_of_order_is_decided_in_this_method": false}, "notes_on_the_results": {"notes": ["Electrons: 36.6 mₑ at 12° from c, 37.1 along b and 50 at 12° from the normal to the bc plane, with a harmonic mean of 40.5. Their density-of-states mass, with all bands and valleys, is 19.5 mₑ. At the edge's own wavevector, the next band of its spin lies 0.02 eV higher. Among the states within 0.1 eV of the edge, that vertical distance falls to zero.", "Holes: 1500 mₑ along b, 1900 along c and 10000 normal to the bc plane, with a harmonic mean of 2300. Their density-of-states mass, with all bands and valleys, is 33.4 mₑ. Two bands of one spin meet at the edge, to within 5 meV.", "The gap of these bands, 2.30 eV, is well under HSE06's, 4.36, so their edges may be other states than the real ones, or have other shapes.", "The magnetic cell is twice as large as the crystal's primitive cell. That folds the bands, so the next band can be the same one, brought from another wavevector.", "The interpolation failed our checks on a uniform k-mesh of 80 points, so these masses are from one of 224, with any finer points near the band edges.", "The remaining notes are on the crystal's structure and ground state.", "The magnetic order is undecided, since the lowest states are too close to rank with confidence.", "The ground state's band edges weren't searched for again with spin–orbit coupling, so its gap with that may be too wide."], "on_the_method": {"known_error": "We have no test on magnets or on bands as narrow as its electrons' and holes', whose masses depend strongly on the functional, and whose real carriers often hop as small polarons."}}, "run_times": {"this_property": ["r²SCAN single point with band energies, 16 runs (40 atoms, 54 k-points, spin-polarised): from 95 s (bands at 1 k-point) to 11 min (bands at 160 k-points) on 16 vCPUs, summing to 88 min.", "BoltzTraP2, band interpolation and Boltzmann transport, 2 runs (40 atoms, 32 bands): 6 s (33 irreducible k-points) and 7 s (343 irreducible k-points) on 4 vCPUs.", "Together these used 23 vCPU-hours."]}}